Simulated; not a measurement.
{"formula": "Cr2S3", "space_group": "R-3c", "property": "relaxed structure and formation energy", "method": {"name": "r²SCAN", "program": "dft", "known_error": "On compounds other than oxides and halides in our tests, it missed measured formation enthalpies by 0.06 eV per atom and volumes by 1.6% on average. Its competing phases and elements may have used any of our builds. Put on one zero, their energies agreed within 0.13 meV per atom in nine of ten, but about one magnetic run in fifty ended in another state."}, "notes": ["A learned potential took the relaxation's first steps, and DFT finished it. No distortion of lower symmetry was looked for, except any that an order of spins or orbitals brings, so the crystal may be unstable against one.", "The hull is built from a list of measured and predicted phases of these elements, in the same method. Most of those were relaxed by a learned potential and then loosely by DFT, which in a few left the potential's cell as it was.", "In our tests the cohesive energies of 22 transition metals missed by 0.4 eV per atom on average, and a compound carries its elements' errors in proportion.", "The formation energy is relative to antiferromagnetic bcc Cr and orthorhombic S₈.", "r²SCAN can choose the wrong magnetic order, or give one to a crystal that really has none."], "caution": "Some of these results are doubtful; see the notes after them.", "structure": {"cell": {"a": 6.036, "c": 16.265}, "sites": [["Cr", "12c", 0, 0, 0.1536], ["S", "18e", 0.3065, 0, 0.25]], "relaxed_in": "r²SCAN", "before_relaxation": {"source": "a guess, made by putting other elements into a known structure and scaling its cell", "space_group": "R-3c", "cell": {"a": 5.949, "c": 16.074}, "sites": [["Cr", "12c", 0, 0, 0.1553], ["S", "18e", 0.3111, 0, 0.25]]}}, "values": {"formation_energy_eV_per_atom": -1.037, "energy_above_hull_meV_per_atom": 7, "cohesive_energy_eV_per_atom": 4.2, "band_gap_eV": 0.92, "gap_is_direct": false, "least_direct_gap_eV": 1.01, "density_g_per_cm3": 3.89, "volume_Å3_per_atom": 17.11, "magnetic_order": "ferromagnetic", "kind_of_order_is_decided_in_this_method": true, "net_moment_μB_per_formula_unit": 6.0, "dimensions_of_bonding": 3, "is_polar": false, "nearest_neighbours_Å": {"Cr–S": 2.39}, "neighbours": {"Cr": "6 S (3 at 2.39 and 3 at 2.42 Å) [CrS₆ octahedron, angles 83 to 99°]", "S": "4 Cr (2 at 2.39 and 2 at 2.42 Å)"}, "shortest_distances_of_other_pairs_Å": {"Cr–Cr": 3.13}, "lowest_mixture_of_other_formulas": [{"formula": "Cr19S30", "space_group": "P-1", "share_of_atoms": 0.7, "formation_energy_eV_per_atom": -0.981, "structure_is_from": "the Materials Project"}, {"formula": "Cr3S4", "space_group": "C2/m", "share_of_atoms": 0.3, "formation_energy_eV_per_atom": -1.019, "structure_is_from": "the Materials Project"}], "energy_above_that_mixture_meV_per_atom": -44}, "measured": ["Measured on Cr2S3 (R-3): band gap 0.98 eV (powder, UV-Vis absorption).", "Measured on Cr2S3 (phase not stated): band gap 0.9 eV (n-type).", "Measured on Cr2S3 (phase not stated): cohesive energy 4.05 eV per atom (heats of formation).", "Measured on Cr2S3 (phase not stated): density 3.77 g/cm³ (292 K).", "Measured on Cr2S3 (rhombohedral, R-3): density 3.77 g/cm³.", "Measured on Cr2S3 (phase not stated): formation enthalpy -110 kcal/mol (298 K)."], "notes_on_the_results": {"notes": ["Through its 6 S, Cr shares a face with 1 Cr, edges with 3 Cr, and corners with 9 Cr (Cr–S–Cr 121 to 133°).", "The crystal lies 7 meV per atom above another structure of this formula, a measured one (COD 9007441) in space group R-3. That structure has a formation energy of −1.044 eV per atom and 17.2 Å³ per atom, and is listed with 10 atoms in its primitive cell. On its own mesh of k-points, that structure's gap is 0.8 eV in r²SCAN (a full calculation may find another magnetic order, and a gap that differs by about 1 eV).", "The band gap is indirect, from Γ to the zone-boundary point k = (0, 0.5, 1). Both edges of the gap belong to the majority spin. The least direct gap within one spin lies at Γ. Here k is in the reciprocal axes of the conventional cell.", "Without a U, the gap in r²SCAN of a compound with moments on an open d shell can be several times too narrow."]}, "run_times": {"relaxation_and_ground_state": ["The learned potential PET-OMat, first guess at the structure, which DFT may not use (10 atoms): 10 s on 4 vCPUs (AMD EPYC).", "r²SCAN single point, 8 runs (10 atoms): from 5 s (5×5×5 k-mesh, light settings) to 13 s (6×6×6 k-mesh, spin-polarised) on 4 vCPUs (AMD EPYC), summing to 68 s.", "r²SCAN single point, 8 runs (20 atoms, spin-polarised): from 5 s (64 k-points, light settings) to 14 s (108 k-points) on 16 vCPUs, summing to 67 s.", "r²SCAN relaxation, 3 runs (spin-polarised): from 9 s (10 atoms, 5×5×5 k-mesh, 5 steps) to 13 s (20 atoms, 60 k-points, 6 steps) on 16 vCPUs (AMD EPYC), summing to 34 s.", "r²SCAN single point with band energies (10 atoms, 6×6×6 k-mesh, bands at 102 k-points, spin-polarised): 15 s on 16 vCPUs (AMD EPYC).", "r²SCAN single point with band energies (10 atoms, 6×6×6 k-mesh, bands at 19 k-points, spin-polarised): 17 s on 4 vCPUs (AMD EPYC).", "Together these used 37 vCPU-minutes."]}}